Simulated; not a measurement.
{"formula": "Na3Ca2OsO6", "space_group": "C2/m", "property": "band gap", "method": {"name": "HSE06, without phonons or spin–orbit coupling", "program": "dft", "known_error": "In our one test on a magnet of a 4d or 5d metal HSE06's gap was about 2 eV wider than the measured one, and in 44 magnetic insulators of 3d metals it missed by 0.7 eV on average."}, "notes": ["Whether the gap is direct is judged in the zone of the magnetic cell, which is twice as large as the crystal's primitive cell and folds its bands.", "Excitations within a partly filled d shell can absorb light far below this gap.", "Spin–orbit coupling, which is left out, may change this gap.", "The remaining notes are on the crystal's structure and ground state.", "The magnetic orders were compared without spin–orbit coupling, which is strong on Os, and can change which is lowest.", "r²SCAN can choose the wrong magnetic order, or give one to a crystal that really has none."], "structure": {"cell": {"a": 5.676, "b": 9.835, "c": 5.746, "beta": 109.42}, "sites": [["Na", "2a", 0, 0, 0], ["Na", "4g", 0, 0.3402, 0], ["Ca", "4h", 0, 0.1671, 0.5], ["Os", "2d", 0, 0.5, 0.5], ["O", "4i", 0.2779, 0, 0.7066], ["O", "8j", 0.2159, 0.3548, 0.7135]], "relaxed_in": "r²SCAN", "starting_structure": "a calculated one from the Alexandria database"}, "values": {"band_gap_eV": 2.95, "gap_type": "indirect", "least_direct_gap_eV": 3.0, "band_gap_with_spin_orbit_eV": null}, "ground_state": {"method": "r²SCAN", "program": "dft", "energy_above_hull_meV_per_atom": 0, "band_gap_eV": 1.66, "band_gap_with_spin_orbit_eV": 1.44, "magnetic_order": "antiferromagnetic"}, "notes_on_the_results": {"notes": ["HSE06 with spin–orbit coupling isn't set up here for magnets. The change that the coupling makes in r²SCAN would leave a gap of 2.72 eV, but what it does to this partly filled shell there needn't hold in HSE06."]}, "run_times": {"this_property": ["HSE06 single point with band energies (24 atoms, 36 k-points, bands at 4 k-points, spin-polarised): 71 s on 16 vCPUs (AMD EPYC)."]}}